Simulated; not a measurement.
{"reaction": "AsH2(SiH3) → AsH2 + SiH3", "what": "Loss of SiH3 from (silyl)arsine as a radical, in the gas", "ligands": {"SiH3": "silyl"}, "about": "Each species is calculated as one uncharged molecule in vacuum, in its lowest form found, whatever its form in a real solid, liquid or vapour. Molecules are chosen to fill series, and some have never been made.", "series": ["Loss of SiH3 from MH2(SiH3) as a radical, in the gas", "Loss of X from AsH2X as a radical, in the gas", "Loss of SiH3 from As(SiH3)Z2 as a radical, in the gas"], "method": {"program": "Our DFT code, in Gaussian basis sets, with all electrons and scalar relativity (X2C).", "structures": "Shapes, conformers and spins were searched with the learned potential OrbMol-v2. The lowest few of each spin were then relaxed in PBE0-D3(BJ), which also gave the harmonic vibrations. That used x2c-TZVPPall on C and H, and the energies' basis on other atoms.", "energies": "Single points on those structures, each with a search for lower electronic states, in x2c-TZVPPall (quadruple zeta from K on) with added diffuse functions, and with no counterpoise correction. Open shells are unrestricted, and so is a singlet where that lowers it. Each species has the spin that is lowest in ωB97M-V, which is the main method. ωB97M(2) is a double hybrid.", "CCSD(T)": "On restricted Hartree–Fock orbitals, in x2c-TZVPPall, plus MP2's change on going to x2c-QZVPPall with added diffuse functions. Hf to Hg instead have cc-pwCVTZ-PP and cc-pwCVQZ-PP, with core potentials. The valence is correlated, with any shells just under it, and the rest is frozen. It isn't extrapolated to a complete basis.", "ωB97M-V in PySCF": "A repeat in a second code, PySCF, on the same structures, in def2-TZVPPD, which has core potentials beyond Kr and otherwise no relativity.", "thermal_terms": "An ideal gas at 1 bar, of rigid rotors with PBE0-D3(BJ)'s unscaled harmonic vibrations. The entropy of modes under about 100 cm⁻¹ is damped by Grimme's formula. Only one conformer counts, so entropies and free energies of floppy molecules are rough. All the methods share these terms, and the spin–orbit shift.", "charges_and_bond_orders": "Intrinsic charges and spin populations come from our DFT code's own form of intrinsic atomic orbitals, and bond orders are Wiberg–Mayer indices in similar orbitals.", "spin_orbit_coupling": "Only degenerate radicals' first-order lowering is counted, from their PBE0 orbitals, or for a free atom from our DFT code's built-in PBE atom."}, "check_against_measurements": "On 36 measured main-group bond enthalpies (nearly all to H, halogens or alkyls, and none of them to Ga or In), ωB97M-V is off by a mean of 10 kJ/mol (3.1%), and passes the marks that were set beforehand. Its changes between like molecules are 18% off, and 40 of the 40 clear ones have the right sign. The other methods' mean errors are PBE0-D3(BJ) 4.7% on 39, r²SCAN-D4 5.4% on 39, ωB97M(2) 3.3%, CCSD(T) 3.3% on 38. Cases that the two ωB97M functionals were probably fitted to don't count for those.", "check_of_the_search": "Of 139 random reactions that were searched again, with 2.5 times the effort and other random starts, 0 of 263 species and 2 of 32 saddles came out over 4 kJ/mol lower. The largest fall in a barrier was 41 kJ/mol (13%). The reaction enthalpies moved by a mean of 0.1 kJ/mol (0.04%). That leaves out 1 whose repeat hadn't ended.", "products_less_reactants": {"enthalpy_at_298_K_kJ_per_mol": {"ωB97M-V": 271.5, "PBE0-D3(BJ)": 268.7, "r²SCAN-D4": 258.1, "ωB97M(2)": 276.6, "CCSD(T)": 270.5, "ωB97M-V in PySCF": 275.5}, "agreement": "The 6 values agree on its sign. They span 19 kJ/mol, or 7% of ωB97M-V's.", "its_parts_kJ_per_mol": {"ωB97M-V electronic energy": 283.8, "spin–orbit shift": 0.0, "PBE0-D3(BJ) zero-point energy": -17.7, "heating to 298 K": 5.4}, "PBE0-D3(BJ)_entropy_at_298_K_J_per_mol_K": 149, "ωB97M-V_Gibbs_energy_at_1_bar_kJ_per_mol": {"298 K": 227, "500 K": 197, "700 K": 168}, "D3(BJ)_dispersion's_part_of_PBE0's_value_kJ_per_mol": 6.3}, "the_broken_bond_in_PBE0-D3(BJ)": {"ligand": "SiH3", "distances_Å": {"As–Si": 2.365}, "bond_order": 1.02, "relaxed_force_constant_N_per_m": 165, "ligand's_intrinsic_charge_e": 0.08, "ligand's_Bader_charge_e": 0.42, "electronic_energy_to_part_the_unrelaxed_fragments_kJ_per_mol": 281, "their_relaxation_afterwards_kJ_per_mol": {"the rest": 0, "the ligand": -1}}, "ceilings_on_the_rate": {"method": "A rough ceiling, as no path was searched: the equilibrium constant, times the rate at which the two products would rejoin if every collision of hard spheres 5 Å across did so, and at most kT/h. A barrier to rejoining, a change of spin or the need to line up makes the real rate lower, perhaps by powers of ten. It's the forward rate alone, in the high-pressure limit, so a small molecule at a reactor's pressure can be far slower, and a surface far faster. The rates aren't checked against measurements, and an error of 10 kJ/mol changes one 8-fold at 300 °C. The methods share their entropies, whose error can be tenfold too, and isn't in the spread.", "200 °C": {"log10_of_the_rate_per_s": {"ωB97M-V": -12.3, "PBE0-D3(BJ)": -12.0, "r²SCAN-D4": -10.8, "ωB97M(2)": -12.9, "CCSD(T)": -12.2}, "spread_across_methods_in_powers_of_ten": 2.0, "in_ωB97M-V": {"set_by": "the products' parting", "ΔH_kJ_per_mol": 271, "log10_of_the_prefactor_of_exp(−ΔH/RT)_per_s": 17.6}}, "300 °C": {"log10_of_the_rate_per_s": {"ωB97M-V": -7.1, "PBE0-D3(BJ)": -6.9, "r²SCAN-D4": -5.9, "ωB97M(2)": -7.6, "CCSD(T)": -7.0}, "spread_across_methods_in_powers_of_ten": 1.7, "in_ωB97M-V": {"set_by": "the products' parting", "ΔH_kJ_per_mol": 270, "log10_of_the_prefactor_of_exp(−ΔH/RT)_per_s": 17.5}}, "400 °C": {"log10_of_the_rate_per_s": {"ωB97M-V": -3.5, "PBE0-D3(BJ)": -3.3, "r²SCAN-D4": -2.5, "ωB97M(2)": -3.9, "CCSD(T)": -3.4}, "spread_across_methods_in_powers_of_ten": 1.4, "in_ωB97M-V": {"set_by": "the products' parting", "ΔH_kJ_per_mol": 269, "log10_of_the_prefactor_of_exp(−ΔH/RT)_per_s": 17.4}}}, "species": [{"species": "AsH2(SiH3)", "name": "(silyl)arsine", "formula": "H5AsSi", "spin": "singlet", "starts_relaxed": {"by the learned potential": 24, "by DFT, until clearly higher": 3}, "in_PBE0-D3(BJ)": {"bonds_to_the_centre": [{"ligand": "H", "count": 2, "distances_Å": {"As–H": 1.519}, "bond_order": 0.98, "relaxed_force_constant_N_per_m": 282, "ligand's_intrinsic_charge_e": -0.01}, {"ligand": "SiH3", "count": 1, "distances_Å": {"As–Si": 2.365}, "bond_order": 1.02, "relaxed_force_constant_N_per_m": 165, "ligand's_intrinsic_charge_e": 0.08}], "angles_degrees": {"H–As–H": [92], "H–As–Si": [92]}, "centre's_charge_e": {"intrinsic": -0.07, "Bader": 0.1}, "dipole_moment_D": 0.3, "highest_filled_level_eV": -7.6, "orbital_gap_eV": 7.17, "zero_point_energy_kJ_per_mol": 105.2, "entropy_at_298_K_J_per_mol_K": 294, "strongest_harmonic_infrared_bands_[cm⁻¹,km/mol]": [[884, 286], [945, 36], [2190, 45], [2212, 70], [2227, 240]], "atoms_Å": "As 0.000 0.000 0.000; H -0.205 -1.145 0.977; H 0.181 1.001 1.128; Si 2.326 -0.409 -0.116; H 2.958 -0.613 1.212; H 2.544 -1.619 -0.949; H 2.967 0.753 -0.784"}}, {"species": "AsH2", "name": "arsenic dihydride", "formula": "H2As", "spin": "doublet", "⟨S²⟩_in_ωB97M-V": 0.753, "starts_relaxed": {"by the learned potential": 8, "by DFT, until clearly higher": 3}, "in_PBE0-D3(BJ)": {"bonds_to_the_centre": [{"ligand": "H", "count": 2, "distances_Å": {"As–H": 1.523}, "bond_order": 1.0, "relaxed_force_constant_N_per_m": 280, "ligand's_intrinsic_charge_e": -0.01}], "angles_degrees": {"H–As–H": [91]}, "centre's_charge_e": {"intrinsic": 0.02, "Bader": 0.55}, "centre's_intrinsic_spin_population": 1.05, "dipole_moment_D": 0.19, "highest_filled_level_eV": -6.86, "orbital_gap_eV": 3.76, "zero_point_energy_kJ_per_mol": 32.2, "entropy_at_298_K_J_per_mol_K": 225, "strongest_harmonic_infrared_bands_[cm⁻¹,km/mol]": [[1001, 18], [2181, 99], [2194, 110]], "atoms_Å": "As 0.000 0.000 0.000; H -0.343 -0.314 1.450; H 1.233 -0.890 0.081"}}, {"species": "SiH3", "name": "silyl radical", "formula": "H3Si", "smiles": "[SiH3]", "spin": "doublet", "⟨S²⟩_in_ωB97M-V": 0.751}], "run_times": ["search over shapes, conformers and spins, with the learned potential OrbMol-v2, 3 runs (3 to 7 atoms): 10 to 25 s each on 4 vCPUs (AMD EPYC).", "PBE0-D3(BJ) relaxations and vibrations, in our DFT code, 3 runs (3 to 7 atoms): 9 to 135 s each on 4 vCPUs (AMD EPYC).", "single points in four functionals, with PBE0's charges and bond orders, in our DFT code, 3 runs (3 to 7 atoms): 11 to 43 s each on 4 vCPUs (AMD EPYC).", "CCSD(T) in a triple-zeta basis, and MP2 in a quadruple-zeta one, in our DFT code (7 atoms): 19 s on 8 vCPUs (AMD EPYC).", "CCSD(T) in a triple-zeta basis, and MP2 in a quadruple-zeta one, in our DFT code, 2 runs (3 to 4 atoms): 4 to 5 s each on 4 vCPUs (AMD EPYC).", "PBE0-D3(BJ) single points of the two unrelaxed fragments, in our DFT code (3 atoms): 6 s on 4 vCPUs (AMD EPYC)."]}